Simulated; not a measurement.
{"material": "amorphous Ge₀.₆Mg₀.₄O₁.₃₇N₀.₁₅ on SiGe₃", "family": "amorphous insulators on silicon, germanium and other cubic channels", "design": {"channel": "SiGe3", "host": "Ge", "guest": "Mg", "share": 0.4, "nitrogen": 0.1}, "what": "one cell of amorphous Ge₀.₆Mg₀.₄O₁.₃₇N₀.₁₅", "formula": "Mg19Ge29N8O65", "method": "Quenched from the melt with the learned potential PET-MAD, which also gave the vibrations, and relaxed with its cell in r²SCAN (our DFT code). The gap with vibrations is from one snapshot, so its difference from the gap at rest is noisy. A gap is at Γ. It passes over one filled level for every 20 anions, and up to as many empty ones that are spread over fewer than ten atoms. The optical permittivity is from r²SCAN in VASP.", "check_against_measurements": {"summary": "This method failed its check, against internal photoemission from one group on 12 channels and photoemission from seven groups on silicon. Between channels, a change in the insulator's conduction edge over the channel's valence edge was 0.68 eV off (root mean square), where 0.5 was allowed and predicting no change gives 0.70. A change of insulator was 0.69 eV off for electrons, against 0.64, and 0.87 for holes, against 0.92. Without silica, both were about twice as far off as predicting no change. Against internal photoemission, the conduction edges of insulators other than silica lay 0.5 eV too low on silicon, on average, and 0.5 eV too high on germanium. Barriers for holes were 0.7 eV too high on average, and Al₂O₃'s and HfO₂'s on silicon 0.9 to 2.3 eV too high. Nine of the alloy channels weren't compared, SiGe among them. The channel's gap, which the barrier for electrons subtracts, is unchecked, as are the density, the permittivity and the bonds.", "properties": {}}, "caveats": ["By our own rule, a cell is partly crystallised if its cations' strongest Bragg peak is over half a perfect crystal's. Glassy ones have 0.15 to 0.4 of it, and some lie between.", "The hybrid's gaps of these glasses can miss those of real films by about 2 eV either way. Silica's is 9.9 eV against a measured 8.9 (Afanas'ev and Stesmans, 2000)."], "quench_ps": 14.7, "partly_crystallised": false, "density_g_cm3": 3.838, "optical_permittivity_zz": 2.976, "gap_ev": {"r2scan": 2.935, "hse06": 3.993, "dielectric_dependent_pbe0": 5.564, "dielectric_dependent_pbe0_with_vibrations": 5.326}, "cations": {"Ge": {"anions_around": 4.103, "median_bond_angstrom": 1.776}, "Mg": {"anions_around": 4.842, "median_bond_angstrom": 2.036}}, "largest_force_left_ev_angstrom": 0.04, "structure_from_learned_potential": {"lattice_angstrom": [[11.665, 0.0, 0.0], [0.0, 11.665, 0.0], [0.0, 0.0, 11.665]], "sites_fractional": [["O", 0.3069, 0.5899, 0.7969], ["Ge", 0.9017, 0.0194, 0.1662], ["Mg", 0.6277, 0.3057, 0.3964], ["Ge", 0.3897, 0.6071, 0.9233], ["Mg", 0.2904, 0.1033, 0.4681], ["O", 0.1634, 0.4714, 0.6588], ["O", 0.2761, 0.0902, 0.8845], ["O", 0.5194, 0.9479, 0.7472], ["O", 0.7779, 0.9586, 0.1153], ["Ge", 0.7809, 0.499, 0.4055], ["O", 0.1591, 0.0627, 0.3576], ["Ge", 0.007, 0.3552, 0.4623], ["O", 0.2763, 0.9976, 0.1218], ["N", 0.9846, 0.2466, 0.352], ["Mg", 0.0777, 0.501, 0.8268], ["Ge", 0.8461, 0.375, 0.6578], ["O", 0.1292, 0.1901, 0.0284], ["Ge", 0.5156, 0.1259, 0.3101], ["O", 0.336, 0.8035, 0.7362], ["Mg", 0.1587, 0.029, 0.999], ["O", 0.6589, 0.8442, 0.8952], ["O", 0.0993, 0.6743, 0.4058], ["O", 0.4295, 0.0263, 0.3845], ["O", 0.9714, 0.3671, 0.1376], ["O", 0.9277, 0.2749, 0.9157], ["O", 0.4941, 0.6409, 0.6272], ["Mg", 0.9352, 0.6813, 0.433], ["O", 0.2787, 0.2754, 0.4969], ["Mg", 0.2681, 0.2564, 0.9362], ["N", 0.8676, 0.4055, 0.5059], ["O", 0.874, 0.5758, 0.3145], ["O", 0.2464, 0.2658, 0.7425], ["Ge", 0.5762, 0.313, 0.6663], ["O", 0.8604, 0.1657, 0.147], ["O", 0.4314, 0.862, 0.5309], ["O", 0.6287, 0.4764, 0.438], ["O", 0.869, 0.833, 0.4546], ["O", 0.4711, 0.2647, 0.3333], ["Ge", 0.3509, 0.6618, 0.6706], ["Mg", 0.5842, 0.2504, 0.9273], ["O", 0.6582, 0.4055, 0.8921], ["O", 0.5373, 0.4502, 0.1701], ["Mg", 0.8202, 0.4469, 0.9191], ["Ge", 0.9048, 0.9352, 0.5563], ["Ge", 0.6126, 0.5066, 0.7931], ["Mg", 0.8455, 0.6736, 0.6724], ["Ge", 0.04, 0.3053, 0.0158], ["Ge", 0.6806, 0.4024, 0.1463], ["Mg", 0.339, 0.374, 0.3613], ["O", 0.7181, 0.6111, 0.7683], ["O", 0.0684, 0.1145, 0.7594], ["O", 0.4946, 0.4283, 0.7196], ["O", 0.7851, 0.0351, 0.5418], ["Ge", 0.0202, 0.1015, 0.3942], ["O", 0.2895, 0.5893, 0.2403], ["O", 0.9926, 0.6277, 0.5911], ["Ge", 0.885, 0.2867, 0.2369], ["Ge", 0.4212, 0.3815, 0.1031], ["O", 0.1067, 0.6665, 0.8795], ["O", 0.3978, 0.493, 0.4588], ["O", 0.7665, 0.4999, 0.0777], ["O", 0.0769, 0.5805, 0.1676], ["Ge", 0.1999, 0.3308, 0.6126], ["Ge", 0.1245, 0.5793, 0.5398], ["O", 0.7776, 0.6334, 0.5006], ["Ge", 0.4188, 0.9651, 0.126], ["Ge", 0.6975, 0.7683, 0.4811], ["N", 0.8697, 0.0235, 0.8519], ["O", 0.0592, 0.2766, 0.5804], ["O", 0.716, 0.8021, 0.6276], ["O", 0.9172, 0.4514, 0.761], ["Mg", 0.7939, 0.8418, 0.9926], ["O", 0.6987, 0.4099, 0.668], ["Mg", 0.1663, 0.9498, 0.2344], ["O", 0.0108, 0.0384, 0.5283], ["Ge", 0.4984, 0.8639, 0.3896], ["Ge", 0.565, 0.9599, 0.8969], ["N", 0.7594, 0.3701, 0.2849], ["Mg", 0.2232, 0.7839, 0.8732], ["Mg", 0.3453, 0.7277, 0.1655], ["O", 0.6101, 0.2313, 0.5461], ["O", 0.5283, 0.6194, 0.869], ["Ge", 0.3915, 0.9284, 0.6606], ["O", 0.3018, 0.3614, 0.1908], ["Ge", 0.9324, 0.1579, 0.8128], ["Ge", 0.9778, 0.6841, 0.9535], ["O", 0.51, 0.0786, 0.1638], ["Ge", 0.2216, 0.1108, 0.7489], ["N", 0.6705, 0.1381, 0.3207], ["Ge", 0.9714, 0.9126, 0.8172], ["O", 0.4267, 0.2811, 0.9932], ["O", 0.3574, 0.4981, 0.0198], ["O", 0.1453, 0.4009, 0.9608], ["O", 0.59, 0.2023, 0.7639], ["Ge", 0.1571, 0.6562, 0.269], ["O", 0.1977, 0.7931, 0.2243], ["O", 0.6218, 0.0831, 0.9517], ["Mg", 0.6811, 0.1088, 0.111], ["O", 0.0382, 0.9849, 0.1317], ["O", 0.1066, 0.9071, 0.8847], ["O", 0.8947, 0.0228, 0.3255], ["O", 0.4539, 0.916, 0.9902], ["Mg", 0.208, 0.4871, 0.1142], ["O", 0.906, 0.7351, 0.0744], ["O", 0.6602, 0.271, 0.0808], ["O", 0.8445, 0.2234, 0.7009], ["Ge", 0.5119, 0.5798, 0.4741], ["O", 0.3307, 0.7235, 0.9953], ["O", 0.4452, 0.852, 0.2335], ["Ge", 0.7365, 0.0238, 0.3926], ["O", 0.9648, 0.8644, 0.6714], ["O", 0.1171, 0.4568, 0.4372], ["O", 0.8972, 0.779, 0.8574], ["Mg", 0.7016, 0.1234, 0.6621], ["O", 0.9513, 0.5376, 0.9595], ["Mg", 0.9088, 0.5659, 0.146], ["Mg", 0.6206, 0.7516, 0.7583], ["N", 0.2883, 0.0378, 0.6318], ["O", 0.249, 0.6628, 0.5642], ["N", 0.6551, 0.8963, 0.3923], ["N", 0.5613, 0.7104, 0.4083]]}, "structure_after_r2scan": {"lattice_angstrom": [[11.865, 0.246, -0.097], [0.246, 12.132, -0.172], [-0.097, -0.172, 11.189]], "sites_fractional": [["O", 0.3, 0.5959, 0.8025], ["Ge", 0.9147, 0.0236, 0.1595], ["Mg", 0.6317, 0.3192, 0.3981], ["Ge", 0.3858, 0.6024, 0.9383], ["Mg", 0.2902, 0.1123, 0.4639], ["O", 0.1686, 0.471, 0.6643], ["O", 0.295, 0.1009, 0.8961], ["O", 0.5041, 0.9179, 0.7487], ["O", 0.794, 0.9621, 0.1056], ["Ge", 0.7828, 0.5004, 0.4019], ["O", 0.1567, 0.0569, 0.3762], ["Ge", 0.0144, 0.3534, 0.4581], ["O", 0.2816, 0.9938, 0.1335], ["N", 0.9885, 0.2378, 0.3544], ["Mg", 0.1192, 0.5307, 0.8344], ["Ge", 0.8262, 0.3386, 0.6236], ["O", 0.1461, 0.2078, 0.0318], ["Ge", 0.5209, 0.1461, 0.2992], ["O", 0.3166, 0.8024, 0.7265], ["Mg", 0.1742, 0.047, 0.0023], ["O", 0.6519, 0.8285, 0.9101], ["O", 0.0861, 0.6697, 0.4055], ["O", 0.4067, 0.0758, 0.3443], ["O", 0.9767, 0.3644, 0.1466], ["O", 0.9474, 0.2931, 0.9059], ["O", 0.484, 0.6478, 0.6298], ["Mg", 0.9281, 0.6804, 0.4481], ["O", 0.2643, 0.2777, 0.4956], ["Mg", 0.2804, 0.2654, 0.9453], ["N", 0.8756, 0.4082, 0.4933], ["O", 0.8659, 0.5803, 0.3156], ["O", 0.2587, 0.2686, 0.751], ["Ge", 0.5536, 0.2989, 0.635], ["O", 0.8595, 0.1628, 0.1454], ["O", 0.4021, 0.8714, 0.5059], ["O", 0.635, 0.4852, 0.4314], ["O", 0.8555, 0.8296, 0.4688], ["O", 0.5045, 0.2874, 0.2665], ["Ge", 0.3417, 0.6613, 0.6705], ["Mg", 0.5751, 0.253, 0.9127], ["O", 0.6618, 0.3915, 0.8773], ["O", 0.5578, 0.4572, 0.1389], ["Mg", 0.8276, 0.4408, 0.8968], ["Ge", 0.8961, 0.936, 0.5686], ["Ge", 0.6008, 0.4994, 0.7996], ["Mg", 0.8562, 0.5885, 0.6878], ["Ge", 0.0529, 0.3177, 0.0189], ["Ge", 0.693, 0.3906, 0.1251], ["Mg", 0.367, 0.3617, 0.3895], ["O", 0.6985, 0.5919, 0.7563], ["O", 0.09, 0.1302, 0.7626], ["O", 0.5081, 0.429, 0.6992], ["O", 0.7653, 0.022, 0.5873], ["Ge", 0.0169, 0.0957, 0.401], ["O", 0.2819, 0.6144, 0.238], ["O", 0.998, 0.6181, 0.6023], ["Ge", 0.8888, 0.2806, 0.2369], ["Ge", 0.4393, 0.3725, 0.1297], ["O", 0.1171, 0.6824, 0.9197], ["O", 0.4058, 0.5076, 0.4423], ["O", 0.7881, 0.4766, 0.0608], ["O", 0.0743, 0.5772, 0.1631], ["Ge", 0.1974, 0.3314, 0.6228], ["Ge", 0.1223, 0.5718, 0.5348], ["O", 0.7809, 0.6296, 0.5151], ["Ge", 0.4255, 0.976, 0.147], ["Ge", 0.7033, 0.7657, 0.5015], ["N", 0.8868, 0.0518, 0.852], ["O", 0.0574, 0.2874, 0.5919], ["O", 0.6996, 0.8048, 0.6489], ["O", 0.8559, 0.4332, 0.7305], ["Mg", 0.7857, 0.8234, 0.0146], ["O", 0.6894, 0.316, 0.5718], ["Mg", 0.1595, 0.9564, 0.2375], ["O", 0.9817, 0.0467, 0.5399], ["Ge", 0.5019, 0.839, 0.3937], ["Ge", 0.5591, 0.9429, 0.8971], ["N", 0.7624, 0.366, 0.2756], ["Mg", 0.224, 0.7945, 0.8853], ["Mg", 0.3263, 0.7506, 0.1708], ["O", 0.4891, 0.2796, 0.4978], ["O", 0.5212, 0.6069, 0.8796], ["Ge", 0.3792, 0.9189, 0.656], ["O", 0.3146, 0.3779, 0.2114], ["Ge", 0.955, 0.1721, 0.8063], ["Ge", 0.9738, 0.6904, 0.95], ["O", 0.5408, 0.0661, 0.1613], ["Ge", 0.2392, 0.1178, 0.7551], ["N", 0.6584, 0.1455, 0.3742], ["Ge", 0.9812, 0.9318, 0.8331], ["O", 0.4343, 0.2812, 0.0048], ["O", 0.3572, 0.4911, 0.0216], ["O", 0.1441, 0.4175, 0.9691], ["O", 0.5823, 0.1982, 0.7393], ["Ge", 0.1441, 0.6668, 0.2629], ["O", 0.1693, 0.8015, 0.2206], ["O", 0.6324, 0.066, 0.9112], ["Mg", 0.6985, 0.1013, 0.0773], ["O", 0.0494, 0.0019, 0.1109], ["O", 0.1234, 0.9274, 0.8809], ["O", 0.9272, 0.0086, 0.3157], ["O", 0.4545, 0.9255, 0.0012], ["Mg", 0.2218, 0.4932, 0.1281], ["O", 0.885, 0.6973, 0.0732], ["O", 0.6704, 0.2591, 0.0601], ["O", 0.8509, 0.2105, 0.6956], ["Ge", 0.5186, 0.5821, 0.4732], ["O", 0.3416, 0.7296, 0.9991], ["O", 0.4399, 0.8547, 0.2451], ["Ge", 0.6817, 0.0278, 0.4544], ["O", 0.9701, 0.8751, 0.6845], ["O", 0.1133, 0.4539, 0.4305], ["O", 0.9142, 0.8207, 0.9006], ["Mg", 0.7274, 0.0961, 0.7558], ["O", 0.9419, 0.5709, 0.8643], ["Mg", 0.9097, 0.5524, 0.1533], ["Mg", 0.6135, 0.7349, 0.7646], ["N", 0.2982, 0.0428, 0.6317], ["O", 0.2442, 0.6489, 0.5573], ["N", 0.6396, 0.8961, 0.4152], ["N", 0.5739, 0.7053, 0.4144]]}, "run_times": ["r²SCAN and HSE06 on the channel's crystal in our DFT code (8 atoms): 227 s on 16 vCPUs (AMD EPYC).", "melt, quench and vibrations of the glass with PET-MAD, 6 runs (121 atoms): 3,193 to 3,471 s each on 4 vCPUs (AMD EPYC).", "r²SCAN relaxation of the glass in our DFT code, 6 runs (121 atoms): 292 to 993 s each on 16 vCPUs (AMD EPYC, Intel Xeon).", "levels of the glass in our DFT code, once with HSE06 and twice with dielectric-dependent PBE0, 6 runs (121 atoms): 410 to 2,894 s each on 16 vCPUs (AMD EPYC, Intel Xeon).", "melt and quench of the insulator on the channel with PET-MAD, 10 runs (247 atoms): 771 to 1,704 s each on 16 vCPUs (AMD EPYC, Intel Xeon).", "r²SCAN relaxation of the stack in our DFT code, 10 runs (247 atoms): 193 to 1,068 s each on 16 vCPUs (Intel Xeon)."]}